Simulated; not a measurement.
{"formula": "Y3AlSe2", "space_group": "Immm", "property": "relaxed structure and formation energy", "method": {"name": "r²SCAN+rVV10", "program": "dft"}, "notes": ["A learned potential took the relaxation's first steps, and DFT finished it. No distortion of lower symmetry was looked for, except any that an order of spins or orbitals brings, so the crystal may be unstable against one.", "The hull is built from a list of measured and predicted phases of these elements, in the same method. Most of those were relaxed by a learned potential and then loosely by DFT, which in a few left the potential's cell as it was.", "In our tests the cohesive energies of 22 transition metals missed by 0.4 eV per atom on average, and a compound carries its elements' errors in proportion.", "The states at the Fermi level are averaged over about 0.1 eV.", "A label such as Y1 counts that element's sites, in the structure's order.", "The formation energy is relative to hcp Y (ferromagnetic in r²SCAN+rVV10, unlike the real metal; the moments lower that metal by about 40 meV per Y atom), fcc Al and trigonal Se.", "Our list of phases has no other structure of this formula, so none was compared."], "values": {"formation_energy_eV_per_atom": -1.507, "energy_above_hull_meV_per_atom": 45, "cohesive_energy_eV_per_atom": 5.2, "band_gap_eV": 0.0, "states_at_fermi_level_per_eV_per_atom": 0.2, "unenhanced_sommerfeld_coefficient_mJ_per_K2_per_mol_of_atoms": 0.47, "density_g_per_cm3": 5.03, "volume_Å3_per_atom": 24.84, "magnetic_order": "none", "dimensions_of_bonding": 3, "is_polar": false, "nearest_neighbours_Å": {"Y–Se": 2.88, "Y–Al": 2.93}, "neighbours": {"Y1": "4 Se at 2.92 Å and 2 Al at 2.93 Å", "Y2": "4 Se (2 at 2.88 and 2 at 2.93 Å) and 2 Al at 2.95 Å [YSe₄, with angles of 87, 90 and 179°]", "Al": "6 Y (2 at 2.93 and 4 at 2.95 Å) [octahedron, angles 85 to 95°]", "Se": "6 Y (2 at 2.88, 2 at 2.92 and 2 at 2.93 Å) [SeY₆ octahedron, angles 86 to 94°]"}, "shortest_distances_of_other_pairs_Å": {"Y–Y": 3.97, "Al–Al": 3.97}, "lowest_mixture_of_other_formulas": [{"formula": "Y2AlSe", "space_group": "Cmcm", "share_of_atoms": 0.667, "formation_energy_eV_per_atom": -1.309, "structure_is_from": "Alexandria"}, {"formula": "YSe", "space_group": "Fm-3m", "share_of_atoms": 0.333, "formation_energy_eV_per_atom": -2.041, "structure_is_from": "the Materials Project"}], "energy_above_that_mixture_meV_per_atom": 45}, "structure": {"cell": {"a": 3.971, "b": 5.851, "c": 12.83}, "sites": [["Y", "2a", 0, 0, 0], ["Y", "4i", 0, 0, 0.3301], ["Al", "2d", 0.5, 0, 0.5], ["Se", "4j", 0.5, 0, 0.1673]], "relaxed_in": "r²SCAN+rVV10", "before_relaxation": {"source": "a calculated one from the Alexandria database", "space_group": "Immm", "cell": {"a": 3.996, "b": 5.875, "c": 12.875}, "sites": [["Y", "2a", 0, 0, 0], ["Y", "4i", 0, 0, 0.3298], ["Al", "2d", 0.5, 0, 0.5], ["Se", "4j", 0.5, 0, 0.1669]]}}, "notes_on_the_results": {"notes": ["Through its 4 Se, Y1 shares edges with 4 Y, and corners with 12 Y (Y–Se–Y 90 to 179°). Through its 4 Se, Y2 shares edges with 5 Y, and corners with 10 Y (Y–Se–Y 87 to 179°). That count leaves out Al.", "No lower state came from starting with parallel spins.", "Its electrons could fill whole bands, but these overlap the next by at least 1.06 eV."], "on_the_method": {"known_error": "On compounds with a large volume per atom in our tests, it missed measured formation enthalpies by 0.06 eV per atom and volumes by 1.7% on average. Its competing phases and elements may have used any of our builds. Put on one zero, their energies agreed within 0.13 meV per atom in nine of ten, but about one magnetic run in fifty ended in another state."}}, "run_times": {"relaxation_and_ground_state": ["The learned potential PET-MAD, first guess at the structure, which DFT may not use (6 atoms): 14 s on 4 vCPUs (AMD EPYC).", "r²SCAN+rVV10 single point, 5 runs (6 atoms): from 11 s (240 k-points, light settings) to 17 s (240 k-points, spin-polarised, light settings) on 4 vCPUs (AMD EPYC), summing to 71 s.", "r²SCAN+rVV10 relaxation (6 atoms, 243 k-points, 6 steps): 10 s on 16 vCPUs (AMD EPYC).", "r²SCAN+rVV10 single point with band energies (6 atoms, 320 k-points, bands at 249 k-points): 10 s on 16 vCPUs (AMD EPYC).", "Together these used 11 vCPU-minutes."]}}